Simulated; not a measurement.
{"formula": "S", "space_group": "P3_121", "property": "electric field gradients and quadrupole couplings", "method": {"name": "r²SCAN+rVV10", "program": "dft", "known_error": "In our tests on 74 crystals, 83 quadrupole couplings of various elements lay typically 10% from the measured ones, and within 25% four times in five, though small ones can be far off."}, "notes": ["The gradients are for atoms at rest. Vzz is the tensor's principal value of largest size. A coupling is the size of eQVzz/h, for the isotope's tabulated quadrupole moment Q (Stone, IAEA, INDC(NDS)-0833, 2021).", "The remaining notes are on the crystal's structure and ground state.", "Another structure of this formula, a measured one (COD 9011362) in space group Fddd, made of separate S₈ molecules, lies 42 meV per atom below the crystal.", "The gap in r²SCAN+rVV10 is typically 20 to 30% too narrow, by our tests."], "values": {"sites": {"S": {"Vzz_1e21_V_per_m2": -26.4, "asymmetry": 0.53, "Vzz_axis": "at 90° to its shortest bond (to S)", "isotope": "33S", "quadrupole_coupling_size_MHz": 44.3, "highest_NQR_line_MHz": 23.2}}}, "structure": {"cell": {"a": 4.414, "c": 4.401}, "sites": [["S", "3a", 0.1914, 0, "1/3"]], "relaxed_in": "r²SCAN+rVV10", "starting_structure": "a calculated one from the Alexandria database"}, "ground_state": {"method": "r²SCAN+rVV10", "program": "dft", "energy_above_hull_meV_per_atom": 42, "magnetic_order": "none"}, "notes_on_the_results": {"notes": ["By Löwdin's projections, S's p orbital along the axis of Vzz holds 1.83 electrons, and the two across it 1.13 each on average. These counts move charge from anions to cations, so they compare only between sites with like neighbours, and to about 0.03 electron. In our tests such counts followed large changes of a gradient, but not always those of about 10%."]}, "run_times": {"this_property": ["r²SCAN+rVV10 single point with electric field gradients (3 atoms, 675 k-points): 9 s on 4 vCPUs (Intel Xeon).", "r²SCAN+rVV10 single point (3 atoms, 675 k-points): 9 s on 4 vCPUs (Intel Xeon).", "Together these used 72 vCPU-seconds."]}}